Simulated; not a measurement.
{"material": "amorphous Ge₄₉In₂₀Se₃₁", "nominal_atomic_percent": {"Ge": 49.0, "In": 20.0, "Se": 31.0}, "how_its_cells_were_made": "A learned potential (a NEP) cooled 6 melts of about 100 atoms (starting temperature 1200 K) at 0.7 K/ps, under 0.3 GPa, and another, PET-MAD, annealed them. VASP, in r²SCAN+rVV10 without spin, then relaxed each glass's atoms and volume at 0 K. The melts were cooled under a load, which was chosen to bring six trial glasses near their measured densities. So fast a quench leaves more disorder than a real glass has, and the composition may really crystallise or unmix.", "cell": "Number 5 of 6. One cell's values scatter about the glass's.", "atoms_in_the_cell": {"Ge": 49, "In": 20, "Se": 31}, "structure": {"method": "A learned potential's quench, last relaxed in r²SCAN+rVV10 by our DFT code.", "cubic_cell_side_angstrom": 13.756, "positions_angstrom": {"Ge": [[0.23, 5.14, 1.5], [10.52, 3.54, 3.14], [9.51, 5.38, 8.63], [11.68, 4.81, 9.61], [1.61, 7.66, 5.9], [1.62, 5.17, 8.29], [6.52, 6.06, 5.27], [11.55, 4.83, 1.22], [6.21, 9.15, 7.46], [0.61, 2.3, 3.78], [3.06, 4.06, 6.59], [0.44, 12.82, 4.15], [5.39, 6.83, 0.81], [2.59, 11.52, 7.03], [12.12, 13.27, 2.69], [0.79, 12.88, 13.28], [1.69, 2.09, 5.91], [0.42, 11.81, 8.2], [12.83, 12.35, 6.18], [6.89, 1.96, 4.1], [10.93, 10.86, 6.53], [0.82, 0.41, 9.0], [7.06, 3.75, 5.87], [11.81, 0.85, 6.41], [8.82, 6.96, 5.23], [10.21, 4.95, 5.07], [9.26, 3.61, 6.97], [9.28, 11.78, 8.2], [5.18, 3.07, 7.33], [5.71, 9.0, 13.53], [8.45, 8.93, 3.81], [9.59, 7.62, 7.56], [6.64, 9.9, 5.2], [4.67, 10.93, 8.26], [11.96, 1.62, 3.99], [11.76, 8.69, 7.27], [12.97, 7.85, 5.37], [2.63, 5.7, 4.79], [8.01, 9.24, 11.05], [13.13, 4.55, 7.63], [2.63, 9.79, 5.29], [8.33, 9.42, 8.63], [4.43, 0.72, 7.61], [12.58, 5.45, 5.39], [2.85, 13.66, 5.9], [5.57, 8.53, 11.03], [0.58, 4.7, 3.87], [13.59, 2.1, 7.48], [8.89, 11.49, 11.77]], "In": [[10.74, 0.31, 10.79], [3.69, 2.65, 11.72], [12.98, 7.65, 12.9], [3.73, 11.66, 2.36], [6.48, 3.8, 0.35], [5.47, 12.36, 12.42], [4.75, 5.97, 3.24], [13.18, 3.41, 11.42], [9.69, 1.26, 13.49], [9.47, 1.0, 7.85], [13.21, 9.49, 9.36], [13.14, 10.79, 0.83], [7.66, 2.51, 9.97], [2.38, 2.07, 1.85], [12.27, 9.06, 3.02], [2.82, 7.34, 11.69], [9.7, 12.83, 1.61], [7.69, 9.84, 1.37], [9.16, 7.04, 12.19], [6.8, 12.44, 4.79]], "Se": [[10.02, 10.57, 0.09], [0.1, 9.86, 11.91], [12.91, 0.6, 0.69], [11.79, 6.99, 10.68], [8.51, 2.6, 2.25], [8.58, 0.43, 5.29], [13.59, 0.76, 11.19], [4.42, 13.6, 4.06], [3.01, 13.68, 0.57], [4.76, 5.36, 12.76], [7.07, 12.4, 2.01], [5.32, 3.76, 9.59], [5.41, 6.91, 7.29], [10.89, 3.74, 12.97], [3.76, 10.32, 0.14], [1.13, 7.23, 0.85], [10.9, 7.16, 0.77], [1.75, 4.65, 10.6], [4.07, 10.56, 10.52], [8.08, 5.26, 10.54], [1.22, 3.6, 13.72], [1.37, 10.61, 3.36], [10.91, 11.43, 10.12], [4.75, 3.31, 2.37], [4.63, 9.36, 3.93], [10.14, 10.66, 4.2], [7.75, 6.11, 0.84], [6.14, 12.88, 8.1], [7.16, 1.79, 12.55], [1.88, 7.61, 8.3], [3.12, 0.6, 9.67]]}}, "density": {"method": "The volume that VASP's r²SCAN+rVV10 gave after the learned potential's quench.", "known_error": "It was about 4% under the measured density in 32 chalcogenide glasses and films.", "g_per_cm3": 5.3}, "thermal_conductivity": {"method": "Calculated by the harmonic theory of Allen and Feldman, in r²SCAN+rVV10 without spin, by our plane-wave PAW DFT code. That relaxed the cell's atoms again at its volume, to 0.003 eV/Å, and found its force constants by perturbation theory, at 300 eV and Γ. They were interpolated to 4×4×4 wavevectors. The long-ranged forces of the Born charges are left out in this cell, where the filled and empty levels at that k-point, which may be a defect's, lie within 0.5 eV, and the levels there are smeared by 0.05 eV. A mode's diffusivity sums its couplings to the others by the heat flux, and we gave that sum's delta function a Gaussian's standard deviation of 0.41 meV, which is four spacings of the lower half of the modes. The modes have Bose–Einstein statistics, and the structure is frozen at every temperature. Anharmonicity, the long free paths of sound waves, any electrons' heat and a film's interfaces are left out.", "known_error": "It usually reads low, and it failed its check on changes. For about 35 chalcogenide glasses and films at room temperature, it gave a median of about 0.75 of the measured value, and 0.6 to 1.15 for eight in ten. Most bulk selenides read about 0.7, as did Ge₂Sb₂Te₅, the best-measured film, while one laboratory's films and two Te-rich glasses mostly read high. It followed the changes among bulk Ge–Ga–Se glasses, but among like tellurides it did worse than assuming none. Other temperatures are unchecked, and many such glasses soften or crystallise below 600 K.", "at_300_k_w_per_m_k": 0.223, "along_x_y_and_z_at_300_k_w_per_m_k": [0.22, 0.226, 0.222], "by_temperature_w_per_m_k": {"100 K": 0.194, "150 K": 0.21, "200 K": 0.217, "250 K": 0.221, "300 K": 0.223, "400 K": 0.225, "500 K": 0.226, "600 K": 0.226}}, "run_times": ["r²SCAN+rVV10 relaxation, perturbation theory and Allen–Feldman sums in our DFT code (100 atoms): 808 s on 16 vCPUs (AMD EPYC)."]}